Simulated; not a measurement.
{"formula": "Ge7Si9", "space_group": "P1", "property": "elastic stiffness", "method": {"name": "r²SCAN, from the stresses under strains of about 1% with the atoms relaxed, at 0 K", "program": "dft", "known_error": "In our tests of r²SCAN on semiconductors and insulators without moments, the bulk modulus was typically 6% from the measured one (167 crystals), and the shear modulus 4%, mostly too high (57)."}, "notes": ["The constants are the independent ones, in Voigt's notation, with x along a and y in the plane of a and b.", "The first three moduli are a polycrystal's, as Hill's means of Reuss's and Voigt's bounds, and they give the sound speeds and the Debye temperature. The hydrostatic bulk modulus is a single crystal's, in the limit of zero pressure. The minimum conductivity is Cahill's estimate of what vibrations alone would carry in the same solid fully disordered, at high temperature, and isn't the crystal's.", "An elastically stable crystal can still have unstable vibrations."], "values": {"bulk_modulus_GPa": 86.0, "shear_modulus_GPa": 63.8, "young_modulus_GPa": 153, "poisson_ratio": 0.2, "elastically_stable": true, "elastic_constants_GPa": {"C11": 179, "C12": 25.5, "C13": 53.6, "C22": 179, "C23": 53.6, "C33": 150, "C44": 76.6, "C55": 76.6, "C66": 48.5, "C14": 0.1, "C15": 0.0, "C16": 0.0, "C24": 0.0, "C25": 0.1, "C26": 0.0, "C34": 0.1, "C35": 0.1, "C36": 0.0, "C45": 0.0, "C46": 0.0, "C56": 0.1}, "density_g_per_cm3": 3.73, "hydrostatic_bulk_modulus_GPa": 86.0, "bulk_modulus_bounds_GPa": [86.0, 86.0], "shear_modulus_bounds_GPa": [62.2, 65.4], "universal_anisotropy_index": 0.26, "bulk_over_shear_modulus": 1.35, "young_moduli_along_x_y_z_GPa": [159, 160, 122], "linear_compressibilities_along_x_y_z_per_TPa": [3.88, 3.87, 3.89], "longitudinal_sound_speed_km_per_s": 6.77, "transverse_sound_speed_km_per_s": 4.14, "mean_sound_speed_km_per_s": 4.57, "debye_temperature_K": 491, "minimum_lattice_thermal_conductivity_W_per_m_K": 1.1}, "structure": {"cell": {"a": 7.827, "b": 7.83, "c": 11.069, "alpha": 89.99, "beta": 89.99, "gamma": 90}, "sites": [["Ge", "1a", 0, 0, 0], ["Ge", "1a", 0.0001, 0.004, 0.4937], ["Ge", "1a", 0.0028, 0.5059, 0.4951], ["Ge", "1a", 0.2485, 1, 0.6246], ["Ge", "1a", 0.2507, 0.2586, 0.7467], ["Ge", "1a", 0.4951, 0.2587, 0.3729], ["Ge", "1a", 0.4982, 0.7546, 0.8748], ["Ge", "1a", 0.4992, 0.0001, 0.4965], ["Ge", "1a", 0.502, 0.2548, 0.8774], ["Ge", "1a", 0.7468, 0.5058, 0.6237], ["Ge", "1a", 0.7507, 0.0039, 0.6263], ["Ge", "1a", 0.7504, 0.5097, 0.1217], ["Ge", "1a", 0.7522, 0.2531, 0.2472], ["Ge", "1a", 0.9972, 0.2586, 0.8746], ["Si", "1a", 0.0008, 0.751, 0.8724], ["Si", "1a", 0.0026, 0.5092, 0.9985], ["Si", "1a", 0.0035, 0.2551, 0.3702], ["Si", "1a", 0.2469, 0.2556, 0.2448], ["Si", "1a", 0.247, 0.751, 0.7492], ["Si", "1a", 0.2487, 0.5059, 0.1231], ["Si", "1a", 0.2503, 0.754, 0.2471], ["Si", "1a", 0.2521, 0.5096, 0.622], ["Si", "1a", 0.2521, 0.0039, 0.1254], ["Si", "1a", 0.4966, 0.5058, 0.0009], ["Si", "1a", 0.4966, 0.5096, 0.4977], ["Si", "1a", 0.499, 0.0035, 0.0024], ["Si", "1a", 0.499, 0.7513, 0.3705], ["Si", "1a", 0.7468, 0.0003, 0.1243], ["Si", "1a", 0.7486, 0.2559, 0.7493], ["Si", "1a", 0.7486, 0.7565, 0.2494], ["Si", "1a", 0.7522, 0.7536, 0.7515], ["Si", "1a", 0.9999, 0.7548, 0.3681]], "relaxed_in": "r²SCAN", "starting_structure": "a calculated one from the Open Quantum Materials Database"}, "ground_state": {"method": "r²SCAN", "program": "dft", "energy_above_hull_meV_per_atom": 9, "magnetic_order": "none"}, "notes_on_the_results": {"notes": ["The remaining notes are on the crystal's structure and ground state.", "At its size, the gap in r²SCAN is typically 20 to 40% too narrow, by our tests, and can be under half the real one."]}, "run_times": {"this_property": ["r²SCAN relaxation in a fixed cell for the elastic constants, 12 runs (32 atoms, 90 k-points): from 99 s to 4.4 min (both of those: 4 steps) on 16 vCPUs, summing to 33 min."]}}